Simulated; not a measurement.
{"material": "amorphous Zr₀.₆Ti₀.₄O₂ on monolayer MoS₂", "family": "amorphous insulators on monolayer channels", "design": {"channel": "MoS2", "host": "Zr", "guest": "Ti", "share": 0.4, "nitrogen": 0}, "what": "one periodic stack of amorphous Zr₀.₆Ti₀.₄O₂ and monolayer MoS₂, with two interfaces", "formula": "Mo12Ti15Zr22H8O78S24", "method": "A stack is periodic, with one perfect trigonal prismatic sheet of 12 formula units between the two faces of a film of the insulator. The film was melted and quenched alone by the learned potential PET-MAD, with every mass set to 25 u, and four hydrogens on each face, which extra anions balance (two H₂O in an oxide). Restraints kept it within 21 Å, the anions apart, and each hydrogen on an anion near its face. That potential, with D3's dispersion, laid the sheet on the film and set the stack's height. Then r²SCAN+rVV10 relaxed its atoms for up to about eight steps at Γ, and r²SCAN at one other k-point lined up the sheet and the film's middle by the potentials at their atoms. The insulator's edges are medians over 6 cells of the glass alone, which PET-MAD quenched and r²SCAN relaxed. They are from PBE0 with 1/ε∞ of exact exchange, in one snapshot of PET-MAD's zero-point and 300 K vibrations. The sheet is cut from the 2H crystal, as r²SCAN+rVV10 relaxes that. Its edges are the free sheet's in HSE06, each moved as spin–orbit coupling moves r²SCAN's. The code is our DFT code, but for the crystal, the spin–orbit shifts and the glass's ε∞, which are VASP's.", "check_against_measurements": {"summary": "This method failed its check, against 20 barriers for holes by photoemission on MoS₂ and WS₂ of one or more layers. A change of insulator was 1.31 eV off (root mean square), where 0.5 was allowed and predicting no change gives 1.28. The values were 1.0 eV off, and the worst, one each of TiO₂ and ZnO, 2.5 eV. Three changes of channel on silica were 0.95 eV off, against 0.57. Six conduction edges by internal photoemission were from 0.4 eV too low to 1.4 eV too high. These figures are from before hydrogen was tethered to the anions in the melt. The channel's gap, which the barrier for electrons subtracts, is unchecked, as are the density, the permittivity and the bonds.", "properties": {}}, "caveats": ["The barriers rest on the dipoles of the film's faces, which the potential and the assumed amount of hydrogen set, and the standard errors leave that out. The potential feels no long-range field, and nothing keeps a film unpolarised. So a stack's barriers are for the film's middle, between faces whose own can differ by 2 eV. An insulator that is grown on a sheet may meet it quite differently, and its screening of the sheet's gap isn't included.", "A stack has a gap if r²SCAN gives it over 0.3 eV at its one k-point. The others are averaged in, and the mean is unsound if they are the majority.", "By our own rule, a cell is partly crystallised if its cations' strongest Bragg peak is over half a perfect crystal's. Glassy ones have 0.15 to 0.4 of it, and some lie between.", "The hybrid's gaps of these glasses can miss those of real films by about 2 eV either way. Silica's is 9.9 eV against a measured 8.9 (Afanas'ev and Stesmans, 2000).", "The quick quench leaves defects in some films, such as molecules of water, or silicon with under four anions."], "against_photoemission": "This very pair wasn't compared. In the check's ZrO₂ on monolayer MoS₂, the barrier for holes is 1.51 eV below one group's measured value. In the check's ZrO₂ on multilayer MoS₂, the barrier for holes is 0.23 eV above one group's measured value. Those two groups' measurements conflict by about 1.7 eV, once the calculated change with thickness is allowed for. This design may miss by another amount.", "this_stack": {"electron_barrier_ev": 1.321, "hole_barrier_ev": 1.583, "r2scan_gap_at_one_k_point_ev": 2.129}, "mean_of_all_stacks": {"electron_barrier_ev": 1.187, "hole_barrier_ev": 1.716, "percent_with_a_gap": 100.0}, "partly_crystallised": false, "strongest_bragg_peak_of_the_cations": 0.368, "closest_pair_across_without_hydrogen": {"atoms": "S–O", "angstrom": 2.93}, "hydrogens_on_no_anion": 0, "oxygens_with_two_or_more_hydrogens": 2, "quench_ps": 14.1, "structure_from_learned_potential": {"lattice_angstrom": [[11.0, 0.0, 0.0], [-5.5, 9.526, 0.0], [0.0, 0.0, 25.172]], "sites_fractional": [["Mo", 0.1691, 0.6708, 0.0626], ["S", 0.8351, 0.337, 0.0002], ["S", 0.834, 0.3387, 0.1226], ["Mo", 0.3346, 0.0034, 0.0623], ["S", 0.0031, 0.6714, 0.0004], ["S", 0.0013, 0.6711, 0.1236], ["Mo", 0.1686, 0.1698, 0.0622], ["S", 0.8351, 0.8373, 0.0005], ["S", 0.8354, 0.8376, 0.1239], ["Mo", 0.3361, 0.5044, 0.0625], ["S", 0.0016, 0.1702, 0.0005], ["S", 0.0021, 0.1701, 0.124], ["Mo", 0.5012, 0.8369, 0.0625], ["S", 0.1681, 0.5025, 0.0016], ["S", 0.1682, 0.5032, 0.1243], ["Mo", 0.502, 0.3374, 0.0619], ["S", 0.1686, 0.0034, 0.0003], ["S", 0.168, 0.0031, 0.1238], ["Mo", 0.6683, 0.6708, 0.0622], ["S", 0.3354, 0.3376, 0.0004], ["S", 0.3364, 0.3379, 0.1234], ["Mo", 0.835, 0.0036, 0.0623], ["S", 0.5017, 0.6711, 0.0007], ["S", 0.5024, 0.6713, 0.1242], ["Mo", 0.667, 0.17, 0.0618], ["S", 0.3352, 0.8371, 0.0008], ["S", 0.3353, 0.8378, 0.1243], ["Mo", 0.8344, 0.5048, 0.0614], ["S", 0.5006, 0.1699, 0.0003], ["S", 0.5013, 0.1709, 0.1237], ["Mo", 0.0019, 0.8377, 0.0621], ["S", 0.6677, 0.5046, 0.0001], ["S", 0.6683, 0.5042, 0.1236], ["Mo", 0.0013, 0.3361, 0.0625], ["S", 0.6675, 0.0029, 0.0005], ["S", 0.668, 0.0043, 0.1239], ["Ti", 0.4579, 0.873, 0.6569], ["Ti", 0.2731, 0.4918, 0.4518], ["O", 0.7504, 0.5851, 0.3162], ["O", 0.0674, 0.5835, 0.6086], ["O", 0.9201, 0.4562, 0.4031], ["O", 0.6692, 0.7162, 0.3963], ["O", 0.2533, 0.5059, 0.8049], ["O", 0.9583, 0.2306, 0.7165], ["O", 0.7115, 0.8579, 0.3014], ["Zr", 0.5003, 0.132, 0.3203], ["O", 0.3838, 0.0907, 0.7549], ["O", 0.7163, 0.8143, 0.5907], ["O", 0.1969, 0.4081, 0.6124], ["Zr", 0.0616, 0.9937, 0.6541], ["O", 0.9394, 0.1216, 0.4721], ["Zr", 0.8686, 0.5653, 0.4568], ["O", 0.9563, 0.7086, 0.3879], ["O", 0.3583, 0.3771, 0.739], ["O", 0.4988, 0.3096, 0.3145], ["O", 0.8853, 0.4946, 0.2398], ["Zr", 0.1537, 0.3259, 0.7567], ["O", 0.8468, 0.1568, 0.3824], ["Zr", 0.7575, 0.9558, 0.4336], ["O", 0.1306, 0.6844, 0.3245], ["O", 0.4009, 0.7389, 0.2933], ["O", 0.9981, 0.0954, 0.6009], ["O", 0.1688, 0.4971, 0.7109], ["O", 0.4358, 0.0062, 0.6327], ["O", 0.7624, 0.5634, 0.6085], ["O", 0.0246, 0.8862, 0.2995], ["Zr", 0.0819, 0.148, 0.5253], ["O", 0.4577, 0.5929, 0.5236], ["O", 0.9671, 0.8068, 0.6156], ["O", 0.8567, 0.9694, 0.7878], ["Ti", 0.5876, 0.4076, 0.6148], ["O", 0.677, 0.4993, 0.4215], ["O", 0.6924, 0.0967, 0.7762], ["O", 0.3078, 0.6348, 0.4055], ["O", 0.1542, 0.0795, 0.4636], ["O", 0.8578, 0.2276, 0.2255], ["O", 0.3871, 0.94, 0.361], ["O", 0.6152, 0.0507, 0.2885], ["O", 0.5702, 0.1757, 0.3992], ["O", 0.5002, 0.5324, 0.6292], ["O", 0.1979, 0.1765, 0.2274], ["Zr", 0.7925, 0.0206, 0.6181], ["Ti", 0.766, 0.2598, 0.4098], ["O", 0.4258, 0.82, 0.4958], ["O", 0.8776, 0.9665, 0.6838], ["Zr", 0.196, 0.6849, 0.5488], ["O", 0.3888, 0.4963, 0.3218], ["O", 0.143, 0.1213, 0.7344], ["O", 0.5401, 0.3522, 0.6853], ["O", 0.7383, 0.6069, 0.5099], ["Ti", 0.5603, 0.878, 0.3185], ["Zr", 0.8978, 0.2257, 0.303], ["O", 0.1582, 0.36, 0.4052], ["Zr", 0.2553, 0.5675, 0.3325], ["O", 0.5779, 0.9057, 0.3932], ["Zr", 0.5346, 0.5548, 0.7059], ["Ti", 0.1592, 0.0778, 0.2892], ["Ti", 0.8247, 0.749, 0.5621], ["O", 0.2999, 0.0257, 0.2864], ["O", 0.0979, 0.2126, 0.8238], ["O", 0.4191, 0.3182, 0.5737], ["O", 0.1169, 0.9338, 0.8195], ["Zr", 0.8296, 0.7903, 0.337], ["O", 0.2339, 0.9007, 0.4391], ["Zr", 0.1773, 0.8716, 0.3574], ["O", 0.6407, 0.9907, 0.564], ["O", 0.1772, 0.541, 0.5005], ["Zr", 0.0775, 0.1485, 0.3993], ["Zr", 0.7006, 0.1969, 0.5363], ["Ti", 0.534, 0.7932, 0.5407], ["O", 0.6094, 0.2617, 0.5922], ["Ti", 0.0428, 0.0392, 0.7994], ["Zr", 0.0119, 0.405, 0.6472], ["O", 0.8568, 0.2381, 0.5986], ["O", 0.3143, 0.8059, 0.7057], ["O", 0.0436, 0.425, 0.3082], ["O", 0.237, 0.7412, 0.7992], ["O", 0.2818, 0.1222, 0.6538], ["O", 0.6868, 0.0924, 0.4642], ["O", 0.7917, 0.3568, 0.4843], ["O", 0.1806, 0.051, 0.561], ["Zr", 0.9198, 0.5357, 0.3299], ["Ti", 0.8029, 0.0525, 0.7375], ["O", 0.652, 0.9767, 0.6803], ["Zr", 0.3829, 0.1019, 0.5757], ["O", 0.9121, 0.946, 0.3938], ["O", 0.0332, 0.7008, 0.5051], ["O", 0.2363, 0.3424, 0.5126], ["Ti", 0.3454, 0.4436, 0.5727], ["Ti", 0.131, 0.9095, 0.5], ["O", 0.469, 0.688, 0.7285], ["O", 0.9028, 0.4723, 0.6903], ["Ti", 0.2933, 0.6505, 0.7498], ["O", 0.0633, 0.8318, 0.709], ["O", 0.396, 0.745, 0.5996], ["Zr", 0.5437, 0.479, 0.3527], ["O", 0.2248, 0.6199, 0.8901], ["O", 0.2082, 0.0928, 0.3629], ["O", 0.7681, 0.3101, 0.3312], ["O", 0.2599, 0.8931, 0.5461], ["O", 0.9463, 0.8836, 0.5166], ["Ti", 0.6072, 0.6116, 0.4597], ["O", 0.4894, 0.112, 0.5086], ["O", 0.0383, 0.1535, 0.3158], ["Zr", 0.2195, 0.8903, 0.7625], ["Zr", 0.8967, 0.6426, 0.6747], ["O", 0.6688, 0.806, 0.4893], ["Ti", 0.3646, 0.2123, 0.7141], ["Zr", 0.4586, 0.9767, 0.4403], ["O", 0.7368, 0.6318, 0.716], ["O", 0.4402, 0.4787, 0.43], ["H", 0.7693, 0.1567, 0.2113], ["H", 0.8794, 0.4076, 0.2264], ["H", 0.284, 0.2609, 0.219], ["H", 0.9193, 0.5626, 0.2113], ["H", 0.1376, 0.5817, 0.9092], ["H", 0.6189, 0.1158, 0.7666], ["H", 0.2385, 0.5258, 0.8423], ["H", 0.2217, 0.6815, 0.8625]]}, "structure_after_r2scan": {"lattice_angstrom": [[11.0, 0.0, 0.0], [-5.5, 9.526, 0.0], [0.0, 0.0, 25.172]], "sites_fractional": [["Mo", 0.1605, 0.679, 0.0637], ["S", 0.827, 0.345, 0.0007], ["S", 0.8259, 0.3469, 0.1237], ["Mo", 0.3266, 0.0118, 0.0635], ["S", 0.995, 0.6799, 0.001], ["S", 0.9929, 0.6788, 0.125], ["Mo", 0.1606, 0.1789, 0.0633], ["S", 0.8271, 0.8461, 0.0012], ["S", 0.8271, 0.8456, 0.1254], ["Mo", 0.3276, 0.5126, 0.0634], ["S", 0.9938, 0.1786, 0.0012], ["S", 0.9947, 0.1787, 0.1255], ["Mo", 0.4933, 0.8452, 0.0635], ["S", 0.1592, 0.5109, 0.0025], ["S", 0.16, 0.5114, 0.1258], ["Mo", 0.494, 0.3458, 0.063], ["S", 0.1606, 0.0125, 0.0011], ["S", 0.1599, 0.0119, 0.1254], ["Mo", 0.6602, 0.6792, 0.0632], ["S", 0.327, 0.3459, 0.0012], ["S", 0.3281, 0.3463, 0.1249], ["Mo", 0.8275, 0.0126, 0.0634], ["S", 0.4934, 0.679, 0.0012], ["S", 0.494, 0.6789, 0.1256], ["Mo", 0.6596, 0.1787, 0.0628], ["S", 0.3268, 0.8452, 0.0015], ["S", 0.327, 0.8456, 0.1258], ["Mo", 0.8267, 0.5128, 0.0623], ["S", 0.4928, 0.1783, 0.0011], ["S", 0.4936, 0.1791, 0.1253], ["Mo", 0.9939, 0.8461, 0.0631], ["S", 0.6597, 0.5127, 0.0007], ["S", 0.6607, 0.5125, 0.125], ["Mo", 0.9929, 0.3444, 0.0635], ["S", 0.6601, 0.0116, 0.0013], ["S", 0.6602, 0.0125, 0.1252], ["Ti", 0.4604, 0.8728, 0.6566], ["Ti", 0.273, 0.4906, 0.452], ["O", 0.7502, 0.5823, 0.3163], ["O", 0.066, 0.5824, 0.6108], ["O", 0.9213, 0.4543, 0.4023], ["O", 0.6694, 0.7108, 0.3955], ["O", 0.2648, 0.503, 0.8035], ["O", 0.9621, 0.2265, 0.7164], ["O", 0.7092, 0.8517, 0.3005], ["Zr", 0.4996, 0.1294, 0.3191], ["O", 0.3832, 0.0826, 0.7531], ["O", 0.7205, 0.8104, 0.5905], ["O", 0.1975, 0.4013, 0.6125], ["Zr", 0.057, 0.9847, 0.6595], ["O", 0.9361, 0.1205, 0.472], ["Zr", 0.8703, 0.5644, 0.4557], ["O", 0.9558, 0.7065, 0.3876], ["O", 0.3592, 0.368, 0.7362], ["O", 0.4971, 0.3065, 0.3158], ["O", 0.8868, 0.4953, 0.2397], ["Zr", 0.1588, 0.3219, 0.7569], ["O", 0.8469, 0.1551, 0.3815], ["Zr", 0.7571, 0.9534, 0.4331], ["O", 0.1306, 0.6803, 0.325], ["O", 0.3982, 0.7343, 0.2941], ["O", 0.0003, 0.0809, 0.6012], ["O", 0.1709, 0.4926, 0.7112], ["O", 0.4377, 0.0071, 0.6337], ["O", 0.769, 0.5603, 0.6061], ["O", 0.0245, 0.8818, 0.2985], ["Zr", 0.0796, 0.1455, 0.5246], ["O", 0.4586, 0.5905, 0.5243], ["O", 0.9731, 0.8056, 0.616], ["O", 0.8612, 0.972, 0.7894], ["Ti", 0.5934, 0.4053, 0.6134], ["O", 0.6764, 0.4949, 0.4217], ["O", 0.6935, 0.0983, 0.774], ["O", 0.3083, 0.633, 0.4058], ["O", 0.1463, 0.0771, 0.4597], ["O", 0.8512, 0.2282, 0.2244], ["O", 0.3875, 0.9385, 0.3602], ["O", 0.6194, 0.0495, 0.2894], ["O", 0.57, 0.1723, 0.3982], ["O", 0.5051, 0.5296, 0.629], ["O", 0.2185, 0.1922, 0.2301], ["Zr", 0.795, 0.0163, 0.6178], ["Ti", 0.7656, 0.2582, 0.4089], ["O", 0.4246, 0.8175, 0.4956], ["O", 0.8731, 0.9612, 0.6855], ["Zr", 0.1927, 0.6833, 0.5494], ["O", 0.3878, 0.4926, 0.3215], ["O", 0.1399, 0.1126, 0.7359], ["O", 0.5419, 0.3435, 0.6833], ["O", 0.7428, 0.609, 0.5089], ["Ti", 0.5593, 0.8734, 0.318], ["Zr", 0.8922, 0.2195, 0.3015], ["O", 0.1594, 0.3608, 0.404], ["Zr", 0.2517, 0.5607, 0.333], ["O", 0.5769, 0.9, 0.3926], ["Zr", 0.5392, 0.5499, 0.7053], ["Ti", 0.1604, 0.0764, 0.2883], ["Ti", 0.8317, 0.7489, 0.5621], ["O", 0.2977, 0.0191, 0.2862], ["O", 0.1077, 0.213, 0.8247], ["O", 0.4258, 0.318, 0.5726], ["O", 0.1211, 0.9309, 0.8206], ["Zr", 0.8305, 0.7884, 0.3359], ["O", 0.2351, 0.8995, 0.4385], ["Zr", 0.1767, 0.8683, 0.356], ["O", 0.6432, 0.9872, 0.5637], ["O", 0.1786, 0.5384, 0.502], ["Zr", 0.0742, 0.1481, 0.3973], ["Zr", 0.7056, 0.1939, 0.535], ["Ti", 0.5328, 0.7907, 0.5402], ["O", 0.6151, 0.259, 0.5906], ["Ti", 0.0459, 0.0371, 0.8019], ["Zr", 0.0151, 0.3991, 0.6472], ["O", 0.8634, 0.2326, 0.5971], ["O", 0.317, 0.8017, 0.7058], ["O", 0.0405, 0.4188, 0.3078], ["O", 0.2427, 0.736, 0.7997], ["O", 0.2743, 0.1167, 0.6521], ["O", 0.6864, 0.0893, 0.4628], ["O", 0.7917, 0.3537, 0.4828], ["O", 0.1973, 0.0634, 0.5521], ["Zr", 0.9186, 0.5321, 0.3292], ["Ti", 0.8059, 0.0514, 0.738], ["O", 0.6533, 0.9737, 0.6793], ["Zr", 0.3878, 0.1008, 0.5745], ["O", 0.91, 0.9441, 0.3926], ["O", 0.0338, 0.6997, 0.5053], ["O", 0.2395, 0.3395, 0.5124], ["Ti", 0.3477, 0.4397, 0.5722], ["Ti", 0.1352, 0.9137, 0.4984], ["O", 0.4737, 0.683, 0.7277], ["O", 0.9005, 0.4585, 0.6902], ["Ti", 0.2987, 0.647, 0.7489], ["O", 0.0628, 0.8221, 0.7105], ["O", 0.3971, 0.7444, 0.5994], ["Zr", 0.544, 0.4776, 0.3531], ["O", 0.2643, 0.626, 0.8901], ["O", 0.2061, 0.0924, 0.3609], ["O", 0.7667, 0.3087, 0.3308], ["O", 0.2583, 0.8902, 0.5475], ["O", 0.9511, 0.8868, 0.5166], ["Ti", 0.6087, 0.6101, 0.4594], ["O", 0.4926, 0.1073, 0.508], ["O", 0.0333, 0.1482, 0.3134], ["Zr", 0.2204, 0.8833, 0.7641], ["Zr", 0.9042, 0.6328, 0.672], ["O", 0.668, 0.8035, 0.4886], ["Ti", 0.3674, 0.2057, 0.7115], ["Zr", 0.4591, 0.974, 0.4391], ["O", 0.7419, 0.6241, 0.7118], ["O", 0.441, 0.4785, 0.4298], ["H", 0.7617, 0.16, 0.2097], ["H", 0.8783, 0.4072, 0.2259], ["H", 0.2899, 0.2896, 0.2336], ["H", 0.926, 0.5656, 0.212], ["H", 0.1811, 0.5811, 0.9119], ["H", 0.6156, 0.1119, 0.7655], ["H", 0.2625, 0.5276, 0.8416], ["H", 0.2489, 0.6834, 0.864]]}, "definitions": "The barrier for holes is the channel's valence edge less the insulator's, and that for electrons is the insulator's conduction edge less the channel's. By our own rule, the glass's valence edge passes over one filled level for every 20 anions, which in oxides usually puts it 0.2 to 0.7 eV under the highest, and with nitrogen can put it further. Its conduction edge passes over up to as many empty levels that are spread over fewer than ten atoms.", "run_times": ["r²SCAN and HSE06 on the channel in our DFT code, 2 runs (3 to 12 atoms): 8 to 30 s each on 16 vCPUs (AMD EPYC, Intel Xeon).", "melt, quench and vibrations of the glass with PET-MAD, 6 runs (105 atoms): 2,204 to 2,506 s each on 4 vCPUs (AMD EPYC).", "r²SCAN relaxation of the glass in our DFT code, 6 runs (105 atoms): 229 to 558 s each on 16 vCPUs (AMD EPYC).", "levels of the glass in our DFT code, once with HSE06 and twice with dielectric-dependent PBE0, 6 runs (105 atoms): 241 to 384 s each on 16 vCPUs (AMD EPYC).", "melt and quench of the film with PET-MAD, 16 runs (123 atoms): 2,010 to 2,421 s each on 4 vCPUs (AMD EPYC).", "relaxation of the sheet on the film with PET-MAD and D3, 16 runs (159 atoms): 351 to 677 s each on 4 vCPUs (AMD EPYC, Intel Xeon).", "r²SCAN+rVV10 relaxation of the stack in our DFT code, 16 runs (159 atoms): 66 to 162 s each on 16 vCPUs (AMD EPYC, Intel Xeon)."]}